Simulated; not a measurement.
{"formula": "Cu2CdGeSe4", "space_group": "I-42m", "property": "vacancy", "of": {"defect": "Cu vacancy", "charge": 0}, "method": {"name": "r²SCAN supercell, relaxed in a fixed cell", "program": "dft", "known_error": "In 25 pure metals the vacancy's energy was 0.3 eV from the measured one on average and up to 1.1 eV off, and five vacancies other than O's in compounds with a gap were 0.2 to 1.1 eV too low; no alloy or metallic compound was checked, and of magnetic compounds only two oxides, whose O vacancies were 0.3 and 0.9 eV too high."}, "notes": ["It is in a supercell of 64 atoms that repeats every 11.5 Å.", "In the compound the chemical potential of Cu is at most its element's, and wherever it is lower, the vacancy costs less by as much.", "This functional tends to spread holes that may really be localised, with a distortion and a deep level, and no starting structure was made to localise a single one.", "Only the neutral defect was calculated, though in a crystal with a gap a charged one may cost less.", "The remaining notes are on the crystal's structure and ground state.", "r²SCAN puts Cu's and Ag's filled d levels too high, so such a compound's gap is typically 0.6 to 1.1 eV too narrow, and can close."], "caution": "Some of these results are doubtful; see the notes after them.", "structure": {"cell": {"a": 5.773, "c": 11.081}, "sites": [["Cu", "4d", 0, 0.5, 0.25], ["Cd", "2a", 0, 0, 0], ["Ge", "2b", 0, 0, 0.5], ["Se", "8i", 0.2307, 0.2307, 0.3648]], "relaxed_in": "r²SCAN", "starting_structure": "a calculated one from the Materials Project"}, "values": {"formation_energy_with_its_atom_put_in_its_element_eV": 0.25, "the_same_with_no_atom_moved_eV": 0.48, "element_as": "fcc Cu (space group Fm-3m)", "change_of_net_moment_muB": null}, "ground_state": {"method": "r²SCAN", "program": "dft", "energy_above_hull_meV_per_atom": 3, "magnetic_order": "none"}, "notes_on_the_results": {"notes": ["Relaxing moves the nearest atoms: 4 Se by 0.10 Å inwards.", "It has no moment in this cell, where both spins share an odd number of electrons equally, though a lone vacancy would have at least one unpaired. The crystal's gap in r²SCAN is 0.16 eV, and the vacancy leaves 1.0 holes in the valence band or near it. Electrons or holes crowd the band of so small a cell, and an estimate of that, 0.11 eV, has been taken off the energy. Even so, the vacancy's energy can lie 0.5 eV from a lone one's.", "A learned potential (PET-OMat) gave DFT its first guess, and found no other low minimum by pushing the atoms around this vacancy. Two further starting structures for DFT had a new bond between two of the vacancy's anions. Those gave no clearly lower form.", "The remaining notes are on the crystal's structure and ground state.", "An estimate puts this formula's other structure higher. It rests on a stored DFT result in the DFT code's r²SCAN+rVV10, shifted by a fit to the scale of the DFT code's r²SCAN. Only the shift depends on a structure that a learned potential relaxed."]}, "run_times": {"this_property": ["The learned potential PET-OMat, relaxations of a supercell with a vacancy (63 atoms, 1 defect position): 32 s on 16 vCPUs (AMD EPYC).", "r²SCAN relaxation in a fixed cell, 4 runs (9 k-points): from 53 s (63 atoms, 5 steps) to 2.4 min (64 atoms, 5 steps) on 16 vCPUs, summing to 7.7 min.", "r²SCAN single point, 8 runs (63 atoms): from 33 s (9 k-points) to 2.0 min (9 k-points, spin-polarised) on 16 vCPUs (AMD EPYC), summing to 12 min.", "r²SCAN single point (8 atoms, 72 k-points): 10 s on 4 vCPUs (AMD EPYC).", "Together these used 5.3 vCPU-hours.", "Its runs, timed or not, include those on the perfect crystal, but not any shared ones behind its element's energy."]}}